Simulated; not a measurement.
{"formula": "Sc3GeS2", "space_group": "P-3m1", "property": "barrier to an atom's migration", "of": {"atom": "S", "mechanism": "interstitial", "path": "the easiest"}, "method": {"name": "a search for hops in the learned potential PET-MAD, which gave no path to be calculated in r²SCAN", "program": "UPET 0.3.1 and ASE 3.30", "known_error": "For self-interstitials in our tests, plain r²SCAN was within 0.06 eV of the measured barrier in four pure metals, and 0.8 eV above it in platinum."}, "notes": ["The search ran in the learned potential PET-MAD, in a supercell of 54 atoms that repeats every 11.3 Å, with the crystal's lattice held. The interstitial and its saddles were then relaxed again in a cell of 324 atoms (19.6 Å), whose energies are given.", "Within one search, any second potential only recalculates the energies, with no atom moved, and its figures aren't given here."], "caution": "Some of these results are doubtful; see the notes after them.", "structure": {"cell": {"a": 3.759, "c": 9.27}, "sites": [["Sc", "1a", 0, 0, 0], ["Sc", "2d", "1/3", "2/3", 0.3332], ["Ge", "1b", 0, 0, 0.5], ["S", "2d", "1/3", "2/3", 0.8397]], "relaxed_in": "r²SCAN", "starting_structure": "a guess, made by putting other elements into another crystal's structure, and relaxing or resizing it with learned potentials"}, "values": {"barrier_eV": null}, "ground_state": {"method": "r²SCAN", "program": "dft", "energy_above_hull_meV_per_atom": 48, "magnetic_order": "none"}, "notes_on_the_results": {"notes": ["No barrier is given, since in the learned potential PET-MAD the extra S takes a site of Ge and pushes that atom out, which would then move on in its place.", "The interstitial can rest in several forms. The lowest turned up only along one of the paths, and is at (0.03, 0.07, 0.50), with 3 Sc at 2.53 Å and 1 Ge at 2.52 Å (1 atom of Ge has moved 2.2 Å). Form A, which is 0.31 eV higher, is at (0.67, 0.33, 0.46), with 4 Sc at 2.36 to 2.59 Å and 3 Ge at 2.42 Å. Form B, which is 0.56 eV higher, is at (0.00, 0.00, 0.30), with 1 Ge at 2.18 Å and 4 Sc at 2.42 to 2.59 Å.", "Energies are counted from the interstitial's lowest form. The interstitial's lowest hops are one from form A to form A, of 4.39 Å, with its saddle at 0.70 eV (0.85 in the smaller cell); one from form A to form A, of 2.28 Å, at 0.71 eV; one from form A to form B, of 4.57 Å, at 0.77 eV (0.97 in the smaller cell); one from form A to form B, of 2.61 Å along ⟨−2 2 1⟩, at 0.78 eV (0.97 in the smaller cell); one from form B to form B, in which 2 atoms move together, by 2.53 and 2.52 Å, at 1.93 eV. Of 17 candidate hops, 10 were followed to a saddle, and 2 of those proved to be several hops in a row. The search dropped 2 of the 17 beforehand, for lying over about 5 eV halfway or for sliding to another resting place.", "As the potential relaxes them, without DFT, the hops that it followed to a saddle cross the crystal in the ab plane at 0.70 eV, which fails a check and may be far off. That figure doesn't count as a value. Every barrier, place, length and energy here, but the perfect crystal's, comes from structures that the learned potential relaxed and DFT didn't.", "The remaining notes are on the crystal's structure and ground state.", "The crystal lies 48 meV per atom above another structure of this formula, one from Alexandria in space group Immm."]}, "run_times": {"this_property": ["The learned potential PET-MAD, relaxations and nudged elastic bands for an interstitial's hops, then single points of the smaller cell in PET-OMat (55 atoms, at least 10 paths, minima and saddles relaxed again with 325 atoms): 84 min on 16 vCPUs (AMD EPYC)."]}}